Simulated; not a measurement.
{"formula": "Co2SiO4", "space_group": "Pnma", "property": "a calculation that gave no result", "of": {"calculation": "magnetocrystalline anisotropy", "settings": {"functional": "r2SCAN", "self-consistent": false}}, "method": {"name": "magnetocrystalline anisotropy, for the crystal as relaxed in r²SCAN+U (U = 2.3 eV on Co)", "program": "dft"}, "notes": ["The remaining notes are on the crystal's structure and ground state.", "In our tests on oxides, the gap in r²SCAN with a U missed measured ones by 0.5 eV on average, and was about as often too wide as too narrow.", "r²SCAN+U can choose the wrong magnetic order, or give one to a crystal that really has none."], "structure": {"cell": {"a": 10.265, "b": 6.027, "c": 4.799}, "sites": [["Co", "4a", 0, 0, 0], ["Co", "4c", 0.2207, 0.25, 0.4899], ["Si", "4c", 0.4039, 0.25, 0.9274], ["O", "4c", 0.0507, 0.25, 0.716], ["O", "4c", 0.408, 0.25, 0.2652], ["O", "8d", 0.165, 0.5343, 0.2806]], "relaxed_in": "r²SCAN+U (U = 2.3 eV on Co)", "starting_structure": "a measured one from the Crystallography Open Database"}, "ground_state": {"method": "r²SCAN+U", "program": "dft", "energy_above_hull_meV_per_atom": 0, "magnetic_order": "antiferromagnetic"}, "notes_on_the_results": {"notes": ["The anisotropy is not settled, since the spins' response to spin–orbit coupling comes out unstable. An unstable response may be the method's fault, or the calculated collinear order may be no minimum."]}, "run_times": {"this_calculation": ["r²SCAN single point with force-theorem magnetic anisotropy, stopped by an error, 3 runs (28 atoms, 32 k-points, spin-polarised): 67 s to 3.0 min each on 16 vCPUs (AMD EPYC), summing to 6.4 min."]}}